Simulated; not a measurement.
{"material": "Ni(111) on NaTaO₃(010) (orthorhombic perovskite structure)", "family": "metal films on oxides and halides", "design": {"metal": "Ni(111)", "substrate": "NaTaO3(010)"}, "interface": "Ni(111) on NaTaO₃(010) (orthorhombic perovskite structure)", "metal_structure": "fcc", "model": "A clean film on a clean face, at 0 K. It is strained to a common cell with at least six of its atoms to a layer, and never to a smaller one or a multiple of that, even where the two lattices match, so it usually meets the face at many different sites. The work of adhesion is the work to part them, or twice the metal's surface energy if that is less. The contact angle follows from it by the Young–Dupré equation.", "method": "r²SCAN+rVV10 with PAW at 450 eV, in the DFT code. The learned potential PET-MAD searched for the face's reconstruction and the film's placing, and DFT relaxed the lowest that it found, with the ceramic's lower half held and the film's outer layers rigid. There is no dipole correction. The ceramic's surface energy is that of the lowest reconstruction that PET-MAD found in short searches of the face's smallest cell and of larger ones, by r²SCAN+rVV10, with its own PAW datasets and a smooth cutoff centred on 540 eV. It was relaxed on the slab's top, and the underside's share was taken off, so that the value is for a slab with it on both faces. A longer search might lower it. Each material's crystal, the ceramic's surface energy, the metal's and an insulator's band edges were calculated once beforehand, and aren't among this design's timed runs. The crystals and edges are from the DFT code, and a surface energy whose method isn't given above is from the DFT code.", "check_against_measurements": {"summary": "The work of adhesion was compared with published wetting, mostly read at second hand (Harding 1970, Ogino 1973, Li 1992, Gladkikh 2015, and others). Nearly all is of liquid drops, whose works were divided by 0.78, the median ratio of the liquids' measured tensions to the calculated surface energies. On 46 pairs, changes were 0.73 J/m² off, against 0.84 for predicting none, but changes of substrate alone were no better than predicting none, and Fe, Co and Ni on silica came out about 1 J/m² too low. So the least change is supported only for a change of metal. A single contact angle, fitted to all pairs, does better, at 0.60. Pairs that reacted in the laboratory were left out, though some are allowed here, such as Ti on MgO. The angle was not scored, and the height and the barrier are unchecked. Three pairs that were found later, on Y₂O₃ and BaTiO₃, were missed by 0.4 to 0.6 J/m², and leave those figures nearly as they are. Only 16 of the listed crystals were compared, so the rest are unchecked, as are films of Sb, Bi and compounds.", "properties": {"work of adhesion": {"bar": "missed, with an error in a change of 0.73 J/m² where at most 0.45 was allowed, and 73% of signs right where 80% were needed", "least_change_taken_as_resolved": "0.8 J/m²"}}, "failed": {"a work of adhesion's change between two substrates": "an error in a change of 0.68 J/m², against a bar of 0.45 and 0.60 for predicting no change"}}, "warnings": ["This face is polar, so half of its outermost plane was moved to the slab's other side. A real one may be compensated otherwise.", "The pair was screened for reactions by a potential with no spin, which can miss this metal's.", "There is no Hubbard U, and no spin unless the metal is a magnet, so electrons that pass to the oxide's cations are poorly described."], "caution": "Some of these results are doubtful; see the notes after them.", "work_of_adhesion_J_per_m2": null, "work_to_part_J_per_m2": null, "work_to_part_before_sides_relax_J_per_m2": null, "work_to_part_by_PET_MAD_J_per_m2": null, "given_back_as_sides_relax_J_per_m2": null, "contact_angle_degrees": null, "metal_surface_energy_J_per_m2": 2.47, "ceramic_surface_energy_mean_of_both_faces_J_per_m2": 1.21, "first_layer_above_highest_ceramic_atom_angstrom": 2.17, "first_layer_to_nearest_ceramic_atom": {"Ni–Ta": {"least_angstrom": 3.5, "mean_angstrom": 4.27, "film_atoms": 30, "film_atoms_near_the_least": 6, "near_means_within_angstrom": 0.35}, "Ni–O": {"least_angstrom": 1.95, "mean_angstrom": 3.02, "film_atoms": 30, "film_atoms_near_the_least": 5, "near_means_within_angstrom": 0.35}, "Ni–Na": {"least_angstrom": 2.61, "mean_angstrom": 3.18, "film_atoms": 30, "film_atoms_near_the_least": 8, "near_means_within_angstrom": 0.35}}, "in_the_top_angstrom_of_a_cell_of_the_bare_face": "1 Na and 2 O, for the reconstruction under the film", "area_angstrom2": 149.6, "film_principal_strains": [-0.0051, -0.0369], "angle_as_laid_between_film_shortest_in_plane_bond_and_face_shortest_repeat_degrees": 26.9, "k_mesh": [2, 2, 1], "electron_barrier_with_HSE06_edges_eV": null, "ceramic_HSE06_gap_on_its_mesh_eV": 4.28, "barrier_range_over_the_middle_atoms_eV": null, "barrier_definition": "The bulk's HSE06 conduction edge, lined up on the electrostatic potential at the slab's middle atoms, less the slab's r²SCAN+rVV10 Fermi level. The range is the span of those atoms' line-ups. That span is between single sites of a thin, relaxed slab, and isn't the mean's error. In 173 test designs the innermost atoms alone moved the mean by at most about 0.25 eV.", "bulk_HSE06_and_r2SCAN_edges_seconds_on_16_CPUs": 293, "crystals": ["NaTaO₃ is indexed in Pnma, with a = 5.504 Å, b = 7.742 Å, c = 5.435 Å, as DFT relaxed it. It started from the Crystallography Open Database's entry 2310716, which PET-MAD relaxed first."], "structure_relaxed_by_PET_MAD": {"cell_angstrom": [[-10.87, 5.504, 0.0], [-5.435, -11.008, 0.0], [0.0, 0.0, 34.813]], "elements": ["Ta", "Ta", "Ta", "Ta", "Ta", "O", "O", "O", "O", "O", "O", "O", "O", "O", "O", "Na", "Na", "Na", "Na", "Na", "Na", "Na", "Na", "Na", "Na", "O", "O", "O", "O", "O", "O", "O", "O", "O", "O", "O", "O", "O", "O", "O", "O", "O", "O", "O", "O", "Ta", "Ta", "Ta", "Ta", "Ta", "Ta", "Ta", "Ta", "Ta", "Ta", "O", "O", "O", "O", "O", "O", "O", "O", "O", "O", "Na", "Na", "Na", "Na", "Na", "Na", "Na", "Na", "Na", "Na", "O", "O", "O", "O", "O", "O", "O", "O", "O", "O", "O", "O", "O", "O", "O", "O", "O", "O", "O", "O", "Ta", "Ta", "Ta", "Ta", "Ta", "Ta", "Ta", "Ta", "Ta", "Ta", "O", "O", "O", "O", "O", "O", "O", "O", "O", "O", "Na", "Na", "Na", "Na", "Na", "Na", "Na", "Na", "Na", "Na", "O", "O", "O", "O", "O", "O", "O", "O", "O", "O", "O", "O", "O", "O", "O", "O", "O", "O", "O", "O", "Ta", "Ta", "Ta", "Ta", "Ta", "Ta", "Ta", "Ta", "Ta", "Ta", "O", "O", "O", "O", "O", "O", "O", "O", "O", "O", "Na", "Na", "Na", "Na", "Na", "Na", "Na", "Na", "Na", "Na", "O", "O", "O", "O", "O", "O", "O", "O", "O", "O", "O", "O", "O", "O", "O", "O", "O", "O", "O", "O", "Ta", "Ta", "Ta", "Ta", "Ta", "Ni", "Ni", "Ni", "Ni", "Ni", "Ni", "Ni", "Ni", "Ni", "Ni", "Ni", "Ni", "Ni", "Ni", "Ni", "Ni", "Ni", "Ni", "Ni", "Ni", "Ni", "Ni", "Ni", "Ni", "Ni", "Ni", "Ni", "Ni", "Ni", "Ni", "Ni", "Ni", "Ni", "Ni", "Ni", "Ni", "Ni", "Ni", "Ni", "Ni", "Ni", "Ni", "Ni", "Ni", "Ni", "Ni", "Ni", "Ni", "Ni", "Ni", "Ni", "Ni", "Ni", "Ni", "Ni", "Ni", "Ni", "Ni", "Ni", "Ni", "Ni", "Ni", "Ni", "Ni", "Ni", "Ni", "Ni", "Ni", "Ni", "Ni", "Ni", "Ni", "Ni", "Ni", "Ni", "Ni", "Ni", "Ni", "Ni", "Ni", "Ni", "Ni", "Ni", "Ni", "Ni", "Ni", "Ni", "Ni", "Ni", "Ni", "Ni", "Ni", "Ni", "Ni", "Ni", "Ni", "Ni", "Ni", "Ni", "Ni", "Ni", "Ni", "Ni", "Ni", "Ni", "Ni", "Ni", "Ni", "Ni", "Ni", "Ni", "Ni", "Ni", "Ni", "Ni", "Ni", "Ni", "Ni", "Ni", "Ni"], "positions_angstrom": [[-9.627, -6.979, 6.962], [-9.627, -1.475, 6.962], [-4.192, -6.979, 6.962], [-4.192, -1.475, 6.962], [-9.627, 4.029, 6.962], [-8.678, -5.856, 5.887], [-8.678, -0.352, 5.887], [-3.243, -5.856, 5.887], [-3.243, -0.352, 5.887], [-14.113, -5.856, 5.887], [-10.575, -2.632, 5.948], [-10.575, 2.871, 5.948], [-5.14, -2.632, 5.948], [-10.575, -8.136, 5.948], [-5.14, -8.136, 5.948], [-7.053, 1.205, 6.636], [-12.488, -4.299, 6.636], [-7.053, -9.802, 6.636], [-7.053, -4.299, 6.636], [-12.488, 1.205, 6.636], [-12.353, -1.523, 5.5], [-1.484, -1.523, 5.5], [-6.918, -1.523, 5.5], [-12.353, -7.027, 5.5], [-6.918, -7.027, 5.5], [-5.636, -5.732, 7.498], [-5.636, -0.229, 7.498], [-11.071, -0.229, 7.498], [-0.201, -0.229, 7.498], [-11.071, -5.732, 7.498], [-8.02, -2.534, 7.484], [-8.02, 2.97, 7.484], [-2.585, -2.534, 7.484], [-8.02, -8.038, 7.484], [-13.454, -2.534, 7.484], [-9.726, -1.62, 9.1], [-9.726, 3.884, 9.1], [-4.291, -1.62, 9.1], [-9.726, -7.124, 9.1], [-4.291, -7.124, 9.1], [-9.244, -4.371, 9.268], [-9.244, 1.133, 9.268], [-3.81, -4.371, 9.268], [-3.81, 1.133, 9.268], [-14.679, -4.371, 9.268], [-10.811, -5.419, 9.435], [-10.811, 0.085, 9.435], [-5.376, -5.419, 9.435], [-5.376, 0.085, 9.435], [-16.246, -5.419, 9.435], [-8.075, -2.694, 9.454], [-8.075, 2.81, 9.454], [-2.64, -2.694, 9.454], [-8.075, -8.197, 9.454], [-13.51, -2.694, 9.454], [-6.566, -3.924, 9.598], [-6.566, 1.579, 9.598], [-12.001, 1.579, 9.598], [-6.566, -9.428, 9.598], [-12.001, -3.924, 9.598], [-6.96, -1.195, 9.819], [-12.394, -6.698, 9.819], [-1.525, -1.195, 9.819], [-6.96, -6.698, 9.819], [-12.394, -1.195, 9.819], [-8.126, -5.342, 11.366], [-8.126, 0.162, 11.366], [-2.691, -5.342, 11.366], [-2.691, 0.162, 11.366], [-13.561, -5.342, 11.366], [-5.452, -2.559, 11.358], [-10.887, -8.063, 11.358], [-10.887, 2.945, 11.358], [-5.452, -8.063, 11.358], [-10.887, -2.559, 11.358], [-10.468, -0.11, 11.372], [-15.902, -5.614, 11.372], [-5.033, -0.11, 11.372], [-10.468, -5.614, 11.372], [-5.033, -5.614, 11.372], [-8.55, -2.819, 11.369], [-8.55, 2.685, 11.369], [-3.115, -2.819, 11.369], [-8.55, -8.323, 11.369], [-13.985, -2.819, 11.369], [-7.011, -1.162, 13.015], [-12.446, -6.666, 13.015], [-1.576, -1.162, 13.015], [-7.011, -6.666, 13.015], [-12.446, -1.162, 13.015], [-6.576, -3.914, 13.015], [-6.576, 1.59, 13.015], [-12.01, 1.59, 13.015], [-6.576, -9.417, 13.015], [-12.01, -3.914, 13.015], [-8.152, -2.752, 13.304], [-8.152, 2.752, 13.304], [-2.717, -2.752, 13.304], [-8.152, -8.256, 13.304], [-13.587, -2.752, 13.304], [-10.87, -5.504, 13.304], [-10.87, -0.0, 13.304], [-5.435, -5.504, 13.304], [-5.435, -0.0, 13.304], [0.0, 0.0, 13.304], [-9.296, -4.336, 13.635], [-9.286, 1.163, 13.616], [-3.86, -4.339, 13.627], [-3.863, 1.165, 13.63], [-14.731, -4.339, 13.62], [-9.727, -1.59, 13.602], [-9.718, 3.91, 13.594], [-4.294, -1.586, 13.596], [-9.73, -7.091, 13.592], [-4.296, -7.093, 13.587], [-8.173, -0.165, 15.254], [-13.616, -5.683, 15.257], [-2.721, -0.185, 15.262], [-8.152, -5.707, 15.232], [-13.594, -0.173, 15.282], [-10.856, -2.882, 15.246], [-10.85, 2.651, 15.277], [-5.389, -2.904, 15.253], [-5.394, 2.601, 15.254], [-5.413, -8.406, 15.24], [-5.84, -5.439, 15.26], [-5.851, 0.066, 15.276], [-11.235, 0.096, 15.256], [-0.373, 0.013, 15.253], [-11.283, -5.453, 15.248], [-7.722, -2.619, 15.246], [-7.756, 2.848, 15.282], [-2.344, -2.638, 15.265], [-7.772, -8.123, 15.253], [-13.198, -2.632, 15.25], [-9.655, -1.535, 16.8], [-9.657, 3.948, 16.904], [-4.262, -1.544, 16.841], [-9.684, -7.067, 16.879], [-4.262, -7.054, 16.808], [-9.276, -4.328, 16.884], [-9.273, 1.204, 17.133], [-3.871, -4.327, 17.044], [-3.844, 1.156, 16.978], [-14.699, -4.34, 16.996], [-10.769, -5.517, 17.124], [-10.782, -0.031, 17.156], [-5.373, -5.557, 17.168], [-5.362, -0.029, 17.173], [-10.796, 5.475, 17.184], [-8.101, -2.841, 17.146], [-8.077, 2.706, 17.21], [-2.683, -2.83, 17.196], [-8.1, -8.354, 17.196], [-13.542, -2.832, 17.186], [-6.549, -3.896, 17.366], [-6.517, 1.632, 17.404], [-12.001, 1.596, 17.381], [-6.513, -9.391, 17.285], [-11.96, -3.864, 17.372], [-7.006, -1.178, 17.564], [-12.453, -6.566, 17.507], [-1.542, -1.162, 17.527], [-7.018, -6.654, 17.565], [-12.441, -1.116, 17.472], [-9.57, -7.331, 20.754], [-9.683, -1.456, 20.837], [-4.111, -6.607, 20.867], [-4.133, -0.857, 20.841], [-9.551, 4.198, 20.858], [-4.306, -3.891, 20.182], [-6.508, 1.563, 20.445], [-9.578, 1.355, 20.056], [-15.292, -3.89, 20.236], [-9.532, -4.221, 20.404], [-10.704, -0.328, 19.124], [-10.799, 5.364, 19.152], [-5.403, -0.195, 19.178], [-10.699, -5.638, 19.118], [-5.335, -5.715, 19.162], [-8.359, -2.638, 19.148], [-8.154, 3.0, 19.222], [-2.981, -2.41, 19.133], [-8.206, -8.19, 19.159], [-13.854, -2.424, 19.096], [-7.902, -0.166, 20.478], [-13.521, -5.202, 20.209], [-1.974, -0.501, 21.142], [-7.942, -5.73, 20.565], [-13.383, 0.229, 20.233], [-5.971, -2.434, 20.91], [-11.749, -7.283, 21.134], [-11.174, 2.806, 20.283], [-5.935, -7.808, 21.001], [-11.832, -2.119, 21.05], [-6.904, -1.416, 19.645], [-12.413, -6.436, 19.597], [-1.365, -1.416, 19.654], [-6.866, -6.843, 19.686], [-12.438, -1.127, 19.586], [-10.047, -3.216, 23.321], [-12.205, -2.119, 22.927], [-12.06, -4.501, 23.294], [-11.87, -6.912, 23.025], [-14.427, -1.015, 23.408], [-14.229, -3.381, 23.298], [-14.057, -5.759, 23.333], [-13.892, -8.17, 23.327], [-13.709, -10.543, 23.275], [-16.602, 0.123, 23.293], [-16.465, -2.296, 22.957], [-16.22, -4.682, 23.311], [-16.053, -7.064, 23.379], [-15.876, -9.443, 23.303], [-10.265, -0.812, 23.407], [-18.754, 1.215, 23.289], [-18.605, -1.167, 23.296], [-18.433, -3.576, 23.314], [-18.235, -5.967, 23.035], [-18.054, -8.362, 23.314], [-12.443, 0.268, 23.312], [-20.754, -0.084, 23.334], [-20.575, -2.488, 23.402], [-20.416, -4.848, 23.333], [-20.229, -7.275, 23.399], [-14.608, 1.371, 23.292], [-22.574, -3.776, 23.367], [-22.396, -6.127, 23.328], [-16.786, 2.547, 22.812], [-18.958, 3.593, 23.322], [-9.457, -1.943, 25.334], [-11.657, -0.834, 25.318], [-11.468, -3.2, 25.251], [-11.284, -5.604, 25.276], [-13.824, 0.271, 25.329], [-13.604, -2.127, 25.285], [-13.449, -4.496, 25.317], [-13.248, -6.885, 25.269], [-13.091, -9.276, 25.322], [-16.005, 1.396, 25.234], [-15.826, -1.016, 25.29], [-15.636, -3.37, 25.244], [-15.44, -5.773, 25.327], [-15.259, -8.166, 25.328], [-15.08, -10.549, 25.317], [-18.136, 2.468, 25.256], [-17.979, 0.088, 25.309], [-17.782, -2.302, 25.254], [-17.616, -4.697, 25.275], [-17.456, -7.056, 25.284], [-17.254, -9.454, 25.31], [-20.15, 1.188, 25.317], [-19.964, -1.198, 25.33], [-19.778, -3.59, 25.341], [-19.591, -5.972, 25.286], [-19.426, -8.369, 25.332], [-21.981, -2.465, 25.307], [-21.775, -4.872, 25.331], [-21.612, -7.258, 25.302], [-23.779, -6.151, 25.313], [-8.853, -0.671, 27.312], [-11.027, 0.429, 27.312], [-10.846, -1.956, 27.312], [-10.665, -4.34, 27.312], [-13.201, 1.53, 27.312], [-13.02, -0.855, 27.312], [-12.839, -3.24, 27.312], [-12.658, -5.625, 27.312], [-12.476, -8.01, 27.312], [-15.375, 2.631, 27.312], [-15.194, 0.246, 27.312], [-15.013, -2.139, 27.312], [-14.832, -4.524, 27.312], [-14.65, -6.909, 27.312], [-14.469, -9.294, 27.312], [-17.549, 3.732, 27.312], [-17.368, 1.347, 27.312], [-17.186, -1.038, 27.312], [-17.005, -3.423, 27.312], [-16.824, -5.808, 27.312], [-16.643, -8.193, 27.312], [-19.542, 2.448, 27.312], [-19.36, 0.062, 27.312], [-19.179, -2.322, 27.312], [-18.998, -4.707, 27.312], [-18.817, -7.092, 27.312], [-21.353, -1.222, 27.312], [-21.172, -3.607, 27.312], [-20.991, -5.992, 27.312], [-23.165, -4.891, 27.312], [-10.061, -3.117, 29.313], [-12.235, -2.017, 29.313], [-12.054, -4.402, 29.313], [-11.872, -6.787, 29.313], [-14.409, -0.916, 29.313], [-14.228, -3.301, 29.313], [-14.046, -5.686, 29.313], [-13.865, -8.071, 29.313], [-13.684, -10.456, 29.313], [-16.583, 0.185, 29.313], [-16.402, -2.2, 29.313], [-16.22, -4.585, 29.313], [-16.039, -6.97, 29.313], [-15.858, -9.355, 29.313], [-10.242, -0.732, 29.313], [-18.757, 1.286, 29.313], [-18.575, -1.099, 29.313], [-18.394, -3.484, 29.313], [-18.213, -5.869, 29.313], [-18.032, -8.254, 29.313], [-12.416, 0.368, 29.313], [-20.749, 0.001, 29.313], [-20.568, -2.384, 29.313], [-20.387, -4.769, 29.313], [-20.206, -7.154, 29.313], [-14.59, 1.469, 29.313], [-22.561, -3.668, 29.313], [-22.38, -6.053, 29.313], [-16.764, 2.57, 29.313], [-18.938, 3.671, 29.313]]}, "structure_relaxed_by_DFT": {"cell_angstrom": [[-10.87, 5.504, 0.0], [-5.435, -11.008, 0.0], [0.0, 0.0, 34.813]], "elements": ["Ta", "Ta", "Ta", "Ta", "Ta", "O", "O", "O", "O", "O", "O", "O", "O", "O", "O", "Na", "Na", "Na", "Na", "Na", "Na", "Na", "Na", "Na", "Na", "O", "O", "O", "O", "O", "O", "O", "O", "O", "O", "O", "O", "O", "O", "O", "O", "O", "O", "O", "O", "Ta", "Ta", "Ta", "Ta", "Ta", "Ta", "Ta", "Ta", "Ta", "Ta", "O", "O", "O", "O", "O", "O", "O", "O", "O", "O", "Na", "Na", "Na", "Na", "Na", "Na", "Na", "Na", "Na", "Na", "O", "O", "O", "O", "O", "O", "O", "O", "O", "O", "O", "O", "O", "O", "O", "O", "O", "O", "O", "O", "Ta", "Ta", "Ta", "Ta", "Ta", "Ta", "Ta", "Ta", "Ta", "Ta", "O", "O", "O", "O", "O", "O", "O", "O", "O", "O", "Na", "Na", "Na", "Na", "Na", "Na", "Na", "Na", "Na", "Na", "O", "O", "O", "O", "O", "O", "O", "O", "O", "O", "O", "O", "O", "O", "O", "O", "O", "O", "O", "O", "Ta", "Ta", "Ta", "Ta", "Ta", "Ta", "Ta", "Ta", "Ta", "Ta", "O", "O", "O", "O", "O", "O", "O", "O", "O", "O", "Na", "Na", "Na", "Na", "Na", "Na", "Na", "Na", "Na", "Na", "O", "O", "O", "O", "O", "O", "O", "O", "O", "O", "O", "O", "O", "O", "O", "O", "O", "O", "O", "O", "Ta", "Ta", "Ta", "Ta", "Ta", "Ni", "Ni", "Ni", "Ni", "Ni", "Ni", "Ni", "Ni", "Ni", "Ni", "Ni", "Ni", "Ni", "Ni", "Ni", "Ni", "Ni", "Ni", "Ni", "Ni", "Ni", "Ni", "Ni", "Ni", "Ni", "Ni", "Ni", "Ni", "Ni", "Ni", "Ni", "Ni", "Ni", "Ni", "Ni", "Ni", "Ni", "Ni", "Ni", "Ni", "Ni", "Ni", "Ni", "Ni", "Ni", "Ni", "Ni", "Ni", "Ni", "Ni", "Ni", "Ni", "Ni", "Ni", "Ni", "Ni", "Ni", "Ni", "Ni", "Ni", "Ni", "Ni", "Ni", "Ni", "Ni", "Ni", "Ni", "Ni", "Ni", "Ni", "Ni", "Ni", "Ni", "Ni", "Ni", "Ni", "Ni", "Ni", "Ni", "Ni", "Ni", "Ni", "Ni", "Ni", "Ni", "Ni", "Ni", "Ni", "Ni", "Ni", "Ni", "Ni", "Ni", "Ni", "Ni", "Ni", "Ni", "Ni", "Ni", "Ni", "Ni", "Ni", "Ni", "Ni", "Ni", "Ni", "Ni", "Ni", "Ni", "Ni", "Ni", "Ni", "Ni", "Ni", "Ni", "Ni", "Ni", "Ni", "Ni", "Ni"], "positions_angstrom": [[-9.627, -6.979, 6.962], [-9.627, -1.475, 6.962], [-4.192, -6.979, 6.962], [-4.192, -1.475, 6.962], [-9.627, 4.029, 6.962], [-8.678, -5.856, 5.887], [-8.678, -0.352, 5.887], [-3.243, -5.856, 5.887], [-3.243, -0.352, 5.887], [-14.113, -5.856, 5.887], [-10.575, -2.632, 5.948], [-10.575, 2.871, 5.948], [-5.14, -2.632, 5.948], [-10.575, -8.136, 5.948], [-5.14, -8.136, 5.948], [-7.053, 1.205, 6.636], [-12.488, -4.299, 6.636], [-7.053, -9.802, 6.636], [-7.053, -4.299, 6.636], [-12.488, 1.205, 6.636], [-12.353, -1.523, 5.5], [-1.484, -1.523, 5.5], [-6.918, -1.523, 5.5], [-12.353, -7.027, 5.5], [-6.918, -7.027, 5.5], [-5.636, -5.732, 7.498], [-5.636, -0.229, 7.498], [-11.071, -0.229, 7.498], [-0.201, -0.229, 7.498], [-11.071, -5.732, 7.498], [-8.02, -2.534, 7.484], [-8.02, 2.97, 7.484], [-2.585, -2.534, 7.484], [-8.02, -8.038, 7.484], [-13.454, -2.534, 7.484], [-9.726, -1.62, 9.1], [-9.726, 3.884, 9.1], [-4.291, -1.62, 9.1], [-9.726, -7.124, 9.1], [-4.291, -7.124, 9.1], [-9.244, -4.371, 9.268], [-9.244, 1.133, 9.268], [-3.81, -4.371, 9.268], [-3.81, 1.133, 9.268], [-14.679, -4.371, 9.268], [-10.811, -5.419, 9.435], [-10.811, 0.085, 9.435], [-5.376, -5.419, 9.435], [-5.376, 0.085, 9.435], [-16.246, -5.419, 9.435], [-8.075, -2.694, 9.454], [-8.075, 2.81, 9.454], [-2.64, -2.694, 9.454], [-8.075, -8.197, 9.454], [-13.51, -2.694, 9.454], [-6.566, -3.924, 9.598], [-6.566, 1.579, 9.598], [-12.001, 1.579, 9.598], [-6.566, -9.428, 9.598], [-12.001, -3.924, 9.598], [-6.96, -1.195, 9.819], [-12.394, -6.698, 9.819], [-1.525, -1.195, 9.819], [-6.96, -6.698, 9.819], [-12.394, -1.195, 9.819], [-8.126, -5.342, 11.366], [-8.126, 0.162, 11.366], [-2.691, -5.342, 11.366], [-2.691, 0.162, 11.366], [-13.561, -5.342, 11.366], [-5.452, -2.559, 11.358], [-10.887, -8.063, 11.358], [-10.887, 2.945, 11.358], [-5.452, -8.063, 11.358], [-10.887, -2.559, 11.358], [-10.468, -0.11, 11.372], [-15.902, -5.614, 11.372], [-5.033, -0.11, 11.372], [-10.468, -5.614, 11.372], [-5.033, -5.614, 11.372], [-8.55, -2.819, 11.369], [-8.55, 2.685, 11.369], [-3.115, -2.819, 11.369], [-8.55, -8.323, 11.369], [-13.985, -2.819, 11.369], [-7.011, -1.162, 13.015], [-12.446, -6.666, 13.015], [-1.576, -1.162, 13.015], [-7.011, -6.666, 13.015], [-12.446, -1.162, 13.015], [-6.576, -3.914, 13.015], [-6.576, 1.59, 13.015], [-12.01, 1.59, 13.015], [-6.576, -9.417, 13.015], [-12.01, -3.914, 13.015], [-8.152, -2.752, 13.304], [-8.152, 2.752, 13.304], [-2.717, -2.752, 13.304], [-8.152, -8.256, 13.304], [-13.587, -2.752, 13.304], [-10.87, -5.504, 13.304], [-10.87, 0.0, 13.304], [-5.435, -5.504, 13.304], [-5.435, 0.0, 13.304], [0.0, 0.0, 13.304], [-9.294, -4.338, 13.631], [-9.286, 1.161, 13.616], [-3.859, -4.34, 13.624], [-3.863, 1.164, 13.63], [-14.728, -4.342, 13.618], [-9.73, -1.592, 13.592], [-9.722, 3.908, 13.586], [-4.296, -1.588, 13.589], [-9.732, -7.093, 13.589], [-4.299, -7.096, 13.579], [-8.176, -0.178, 15.241], [-13.617, -5.692, 15.251], [-2.721, -0.202, 15.249], [-8.15, -5.719, 15.217], [-13.598, -0.187, 15.274], [-10.86, -2.888, 15.235], [-10.854, 2.64, 15.263], [-5.392, -2.913, 15.246], [-5.397, 2.589, 15.238], [-5.405, -8.409, 15.236], [-5.841, -5.443, 15.247], [-5.861, 0.065, 15.256], [-11.245, 0.086, 15.243], [-0.382, 0.02, 15.24], [-11.293, -5.447, 15.233], [-7.718, -2.615, 15.228], [-7.746, 2.858, 15.264], [-2.336, -2.633, 15.25], [-7.753, -8.122, 15.237], [-13.197, -2.625, 15.24], [-9.653, -1.537, 16.778], [-9.655, 3.949, 16.862], [-4.256, -1.544, 16.816], [-9.68, -7.071, 16.837], [-4.26, -7.051, 16.799], [-9.277, -4.33, 16.848], [-9.268, 1.203, 17.083], [-3.87, -4.324, 17.01], [-3.842, 1.159, 16.935], [-14.704, -4.331, 16.968], [-10.765, -5.529, 17.11], [-10.78, -0.033, 17.149], [-5.373, -5.557, 17.163], [-5.358, -0.029, 17.153], [-10.793, 5.472, 17.171], [-8.109, -2.844, 17.13], [-8.079, 2.706, 17.195], [-2.682, -2.832, 17.186], [-8.098, -8.358, 17.179], [-13.538, -2.833, 17.181], [-6.544, -3.888, 17.338], [-6.511, 1.638, 17.381], [-11.99, 1.604, 17.356], [-6.507, -9.387, 17.287], [-11.956, -3.86, 17.355], [-7.0, -1.178, 17.526], [-12.451, -6.564, 17.48], [-1.544, -1.156, 17.504], [-7.019, -6.65, 17.539], [-12.435, -1.116, 17.459], [-9.588, -7.36, 20.742], [-9.666, -1.448, 20.813], [-4.126, -6.614, 20.851], [-4.143, -0.845, 20.819], [-9.545, 4.208, 20.857], [-4.287, -3.892, 20.194], [-6.513, 1.573, 20.393], [-9.598, 1.368, 20.096], [-15.294, -3.896, 20.214], [-9.509, -4.228, 20.386], [-10.702, -0.305, 19.107], [-10.768, 5.34, 19.128], [-5.394, -0.178, 19.144], [-10.694, -5.635, 19.094], [-5.353, -5.692, 19.151], [-8.359, -2.639, 19.118], [-8.171, 3.008, 19.191], [-2.972, -2.428, 19.11], [-8.24, -8.169, 19.126], [-13.851, -2.424, 19.085], [-7.891, -0.167, 20.462], [-13.513, -5.189, 20.212], [-1.999, -0.461, 21.082], [-7.943, -5.768, 20.633], [-13.371, 0.211, 20.268], [-5.954, -2.414, 20.847], [-11.761, -7.277, 21.101], [-11.198, 2.828, 20.334], [-5.942, -7.828, 20.932], [-11.792, -2.12, 21.021], [-6.901, -1.404, 19.606], [-12.422, -6.424, 19.58], [-1.365, -1.408, 19.642], [-6.885, -6.836, 19.671], [-12.431, -1.13, 19.585], [-10.056, -3.191, 23.336], [-12.216, -2.099, 22.942], [-12.071, -4.478, 23.283], [-11.873, -6.888, 23.044], [-14.425, -0.996, 23.398], [-14.235, -3.366, 23.305], [-14.061, -5.746, 23.34], [-13.889, -8.15, 23.335], [-13.71, -10.524, 23.279], [-16.597, 0.139, 23.305], [-16.458, -2.276, 22.972], [-16.221, -4.665, 23.317], [-16.055, -7.045, 23.376], [-15.874, -9.424, 23.31], [-10.259, -0.794, 23.39], [-18.758, 1.232, 23.28], [-18.605, -1.146, 23.269], [-18.432, -3.555, 23.302], [-18.242, -5.943, 23.031], [-18.05, -8.337, 23.302], [-12.448, 0.298, 23.282], [-20.754, -0.06, 23.334], [-20.577, -2.468, 23.398], [-20.419, -4.83, 23.341], [-20.224, -7.253, 23.389], [-14.614, 1.396, 23.31], [-22.578, -3.756, 23.358], [-22.396, -6.114, 23.335], [-16.783, 2.552, 22.808], [-18.955, 3.606, 23.33], [-9.47, -1.942, 25.339], [-11.662, -0.843, 25.29], [-11.474, -3.211, 25.265], [-11.295, -5.614, 25.253], [-13.825, 0.265, 25.328], [-13.618, -2.127, 25.284], [-13.454, -4.5, 25.322], [-13.264, -6.888, 25.279], [-13.093, -9.276, 25.318], [-16.01, 1.39, 25.262], [-15.828, -1.02, 25.292], [-15.641, -3.38, 25.26], [-15.451, -5.78, 25.337], [-15.267, -8.172, 25.334], [-15.086, -10.555, 25.32], [-18.148, 2.466, 25.259], [-17.982, 0.087, 25.304], [-17.796, -2.299, 25.25], [-17.626, -4.692, 25.268], [-17.459, -7.055, 25.282], [-17.263, -9.457, 25.302], [-20.157, 1.182, 25.324], [-19.976, -1.201, 25.322], [-19.788, -3.594, 25.344], [-19.603, -5.972, 25.288], [-19.434, -8.365, 25.33], [-21.985, -2.473, 25.314], [-21.789, -4.874, 25.339], [-21.619, -7.26, 25.3], [-23.785, -6.158, 25.316], [-8.866, -0.691, 27.325], [-11.04, 0.41, 27.325], [-10.859, -1.975, 27.325], [-10.678, -4.36, 27.325], [-13.214, 1.51, 27.325], [-13.033, -0.875, 27.325], [-12.852, -3.26, 27.325], [-12.671, -5.645, 27.325], [-12.49, -8.03, 27.325], [-15.388, 2.611, 27.325], [-15.207, 0.226, 27.325], [-15.026, -2.159, 27.325], [-14.845, -4.544, 27.325], [-14.664, -6.929, 27.325], [-14.482, -9.314, 27.325], [-17.562, 3.712, 27.325], [-17.381, 1.327, 27.325], [-17.2, -1.058, 27.325], [-17.019, -3.443, 27.325], [-16.837, -5.828, 27.325], [-16.656, -8.213, 27.325], [-19.555, 2.428, 27.325], [-19.374, 0.043, 27.325], [-19.192, -2.342, 27.325], [-19.011, -4.727, 27.325], [-18.83, -7.112, 27.325], [-21.366, -1.242, 27.325], [-21.185, -3.627, 27.325], [-21.004, -6.012, 27.325], [-23.178, -4.911, 27.325], [-10.074, -3.137, 29.326], [-12.248, -2.037, 29.326], [-12.067, -4.422, 29.326], [-11.886, -6.806, 29.326], [-14.422, -0.936, 29.326], [-14.241, -3.321, 29.326], [-14.06, -5.706, 29.326], [-13.878, -8.091, 29.326], [-13.697, -10.476, 29.326], [-16.596, 0.165, 29.326], [-16.415, -2.22, 29.326], [-16.234, -4.605, 29.326], [-16.052, -6.99, 29.326], [-15.871, -9.375, 29.326], [-10.255, -0.752, 29.326], [-18.77, 1.266, 29.326], [-18.589, -1.119, 29.326], [-18.408, -3.504, 29.326], [-18.226, -5.889, 29.326], [-18.045, -8.274, 29.326], [-12.429, 0.348, 29.326], [-20.763, -0.018, 29.326], [-20.581, -2.404, 29.326], [-20.4, -4.788, 29.326], [-20.219, -7.173, 29.326], [-14.603, 1.449, 29.326], [-22.574, -3.688, 29.326], [-22.393, -6.073, 29.326], [-16.777, 2.55, 29.326], [-18.951, 3.651, 29.326]]}, "notes_on_the_results": {"warnings": ["The film wasn't laid on the reconstruction whose surface energy is given, but on a costlier one. On the lower one its height, its structure and any barrier could differ a good deal."], "why_null": "Values of work_of_adhesion_J_per_m2, work_to_part_J_per_m2, work_to_part_before_sides_relax_J_per_m2, work_to_part_by_PET_MAD_J_per_m2, given_back_as_sides_relax_J_per_m2, contact_angle_degrees, electron_barrier_with_HSE06_edges_eV and barrier_range_over_the_middle_atoms_eV that aren't known to be sound are left out."}, "run_times": ["search of a film's placings with PET-MAD (320 atoms): 1,075 s on 16 vCPUs (AMD EPYC).", "r²SCAN+rVV10 relaxation of a slab, 3 runs (120 to 320 atoms): 246 to 2,610 s each on 60 vCPUs (Intel Xeon).", "r²SCAN+rVV10 relaxation of a slab, 2 runs (200 atoms): 306 to 2,647 s each on 16 vCPUs (Intel Xeon).", "r²SCAN+rVV10 levels of a slab (320 atoms): 394 s on 60 vCPUs (AMD EPYC)."]}